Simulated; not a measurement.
{"formula": "Ba4PdGa3", "space_group": "Pmm2", "property": "orbital make-up of the electronic states", "method": {"name": "r²SCAN, with Löwdin's projections of the states", "program": "our DFT code", "known_error": "In our tests on 61 crystals, our DFT code and VASP agreed within 0.05 eV on a centre and 1 point on a share nine times in ten, but another choice of orbitals often changes a share by 10 to 60% of itself, and typically moves a centre by 0.1 eV, or by 0.3 for an early metal's d and 0.7 for a metal's p."}, "notes": ["Our DFT code projects the states on free atoms' orbitals, made orthogonal by Löwdin's method, and our own script averages over energy, so counts and shares are approximate."], "caution": "Some of these results are doubtful; see the notes after them.", "structure": {"cell": {"a": 4.532, "b": 5.201, "c": 11.547}, "sites": [["Ba", "1a", 0, 0, 0], ["Ba", "1b", 0, 0.5, 0.4865], ["Ba", "1c", 0.5, 0, 0.7042], ["Ba", "1d", 0.5, 0.5, 0.2004], ["Pd", "1a", 0, 0, 0.2955], ["Ga", "1b", 0, 0.5, 0.796], ["Ga", "1c", 0.5, 0, 0.3905], ["Ga", "1d", 0.5, 0.5, 0.9025]], "relaxed_in": "r²SCAN", "starting_structure": "a calculated one from the Alexandria database"}, "values": {"filled_shells": null, "shares_at_the_fermi_level_percent": null}, "ground_state": {"method": "r²SCAN", "program": "our DFT code", "energy_above_hull_meV_per_atom": 37, "magnetic_order": "ferromagnetic", "kind_of_order_is_decided_in_this_method": false}, "notes_on_the_results": {"notes": ["A run for this analysis departs from the ground state's: a moment differs by 0.22 μB. So one of the two isn't converged, or they are in different states. For that reason its figures, which follow, don't count as the crystal's values. Filled states per atom, of the shells that this analysis covers, with their centre, and in brackets their mean energies around the 10% and the 90% mark: Ba 5p, 6.0 electrons at −14.21 eV (−14.59 to −13.95); Pd 4d, 9.5 electrons at −2.92 eV (−3.35 to −2.36); Ga 4s, 1.4 electrons at −5.96 eV (−7.56 to −2.72); Ga 4p, 2.8 electrons at −1.57 eV (−6.21 to −0.24). Energies are from the Fermi level, and states are counted down to −12 eV, or −17 for Ba 5p, Ga 4s and Ga 4p. A shell may have gaps between its marks, and a little weight in a distant band can pull either one far out.", "A run for this analysis departs from the ground state's: a moment differs by 0.22 μB. So one of the two isn't converged, or they are in different states. For that reason its figures, which follow, don't count as the crystal's values. States at the Fermi level, per eV and per atom of each element: Ba 5d 0.925, Pd 4d 0.285, Ga 4s 0.026 and Ga 4p 0.985. So the states there are 48% Ba 5d, 4% Pd 4d, 1% Ga 4s, 38% Ga 4p and 9% in other orbitals. The d shell of Ba is wide enough to take in part of its neighbours' states, so its share can be too high. All the states, of both spins, per eV and atom: 0.963 at the Fermi level. Below it they average 0.756 over 0.3 eV and 0.671 over 1.5 eV, and above it 0.900 and 0.938. Within 1.5 eV of the Fermi level, and averaged over about 0.1 eV, that density is highest (1.21) at +1.30 eV. It is lowest (0.50) at −1.35 eV.", "The remaining notes are on the crystal's structure and ground state.", "DFT often gives a metal weak moments that the real one lacks, so this one's may not be real."]}, "run_times": {"this_property": ["Our DFT code, r²SCAN single point with density of states, 4 runs (8 atoms, 1,170-point k-mesh for the density of states, spin-polarised): from 1.8 min (168 k-points) to 4.5 min (600 k-points) on 16 vCPUs (AMD EPYC), summing to 13 min.", "Of these, the runs added for the analysis of the shells (methods run: r²SCAN) used 1.7 vCPU-hours.", "Of these, the runs added for the analysis of the Fermi level (methods run: r²SCAN) used 1.7 vCPU-hours.", "A calculation may also rest on runs that weren't added for it."]}}